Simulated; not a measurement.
{"formula": "Mg2HgS3", "space_group": "Fdd2", "property": "point defect", "of": {"defect": "Li on Hg's site"}, "method": {"name": "r²SCAN supercell at one k-point, searched from several starting structures in PBEsol, corrected for its size, and set against HSE06's band edges", "program": "VASP 6.6.1, with our DFT code for the band edges and the permittivity, and pydefect 0.10.1 for the correction", "known_error": "Twenty-four acceptors' levels were 0.26 eV from measured ones on average, and mostly too deep, and localised holes were up to 0.8 eV too deep; formation energies were 0.5 eV off for Schottky and Frenkel pairs, nearly all in halides, and a like calculation of neutral oxygen vacancies was 0.8 eV off."}, "notes": ["Charges from +1 to −1 were calculated, in a supercell of 72 atoms whose images lie 11.5 Å apart. There, at one mean-value k-point, away from Γ, VASP relaxed ten defect structures with PBEsol, and then, with r²SCAN, the best at each charge that the defect held. A relaxation stops, often at its first step in the second functional, once it is predicted to gain under 4 meV more in the first or 8 meV in the second, and that gain is counted. One that runs out of steps may have up to 50 meV left. The size correction (after Kumagai and Oba) uses a static permittivity of 9.1 to 9.9 by axis.", "The remaining notes are on the crystal's structure and ground state.", "The gap in r²SCAN is typically 20 to 30% too narrow, by our tests."], "caution": "Some of these results are doubtful; see the notes after them.", "structure": {"cell": {"a": 8.116, "b": 24.353, "c": 11.504}, "sites": [["Mg", "8a", 0, 0, 0], ["Mg", "8a", 0, 0, 0.4986], ["Mg", "16b", 0.0015, 0.1657, 0.4978], ["Hg", "16b", 0.0004, 0.3312, 0.4989], ["S", "16b", 0, 0.2455, 0.3684], ["S", "16b", 0.0102, 0.0811, 0.875], ["S", "16b", 0.0092, 0.4173, 0.8775]], "relaxed_in": "r²SCAN", "starting_structure": "a calculated one from the Alexandria database"}, "values": {"host_band_gap_eV": 2.75, "stable_charges": [1, 0, -1], "transition_levels": [{"charges": "+1/0", "above_valence_band_eV": 0.61, "below_conduction_band_eV": 2.14}, {"charges": "0/-1", "above_valence_band_eV": 0.66, "below_conduction_band_eV": 2.09, "kind": "hole localised at the defect"}], "formation_energy_with_fermi_level_at_valence_band_top_eV": {"+1": 0.47, "0": 1.07, "-1": 1.73}, "formation_energy_with_fermi_level_in_mid_gap_eV": 0.36, "growth_for_these_energies": {"favours_the_defect": "most", "chemical_potentials_from_elements_at_0_K_eV": {"Li": -2.27, "Hg": -0.48}, "in_equilibrium_with": ["the phases into which the crystal would decompose, in its place", "elemental S", "solid HgS from the Materials Project", "solid Li₂S from the Materials Project"]}, "unpaired_electrons": {"+1": 0, "0": 1, "-1": 0}, "capture_of_a_carrier": {"charge_before": 0, "captures": "electron", "zero_phonon_line_eV": 2.09, "relaxation_energy_eV": 0.88, "mean_phonon_energy_meV": 30, "huang_rhys_factor": 29.4, "classical_barrier_to_nonradiative_capture_eV": 0.41, "emission_peak_if_radiative_eV": 1.21, "emission_width_at_300_K_eV": 0.53}}, "ground_state": {"method": "r²SCAN", "program": "our DFT code", "energy_above_hull_meV_per_atom": 34, "magnetic_order": "none"}, "notes_on_the_results": {"notes": ["Aligned by the mean electrostatic potential, HSE06's valence-band top lies 0.40 eV below r²SCAN's, and its conduction-band bottom 0.15 eV above r²SCAN's, whose gap is 2.20 eV with the supercell's settings. These values leave out spin–orbit coupling, which hardly changes the ground state's gap. Unless it is said below, a deep level stays put while those edges move, so its depth changes by that edge's shift.", "At the level (0/−1) the hole is localised on a single S (one with 1 Li and 3 Mg neighbours). Its energy is taken from the orbital that it empties, in the distorted cell with that orbital filled, since r²SCAN would spread it out, and moves with the valence-band top from r²SCAN to HSE06.", "At a charge of −1, it has 4 S at 2.47 Å, where Hg had 4 S at 2.57 Å. At a charge of +1, it has 4 S at 2.35 to 2.47 Å, where Hg had 4 S at 2.57 Å, and lies 0.4 Å off the site, and 2 S atoms have moved 0.9 to 1.1 Å off their sites, and two S have formed a bond of 2.11 Å. At a charge of 0 the defect has the localised hole. 81% of its orbital is on one S. The S's 3 bonds to Mg, of 2.41 Å, lengthen by 0.11 Å, and its bond to Li, of 2.48 Å, lengthens by 0.82 Å. The S moves 0.44 Å relative to those neighbours.", "These energies put the crystal 34 meV per atom above its competing phases of other formulas, so it is taken as level with them, which narrows the chemical potentials' range or fixes them.", "At a charge of 0 the defect can capture an electron from the conduction-band bottom, which frees 2.09 eV. The atoms then move, by 3.7 amu^½ Å in mass-weighted distance, and give 0.88 eV to phonons, so the emission peaks at 1.21 eV. Of that relaxation, 0.16 eV is the correction for the cell's size, mostly for the ions' polarisation beyond it. The motion and its forces are only those within the cell. By the forces that set off that motion, the phonons' mean energy is 30 meV, and so the Huang–Rhys factor is 29. That makes the band 0.38 eV wide at half its height in the cold, and 0.53 eV at 300 K. The two states' parabolas cross 0.41 eV up, which is the classical barrier to capture without light. Any error in HSE06's gap passes into these energies. Stiff modes rule the phonons' mean energy, so the Huang–Rhys factor is a lower bound. In our tests in GaN, this method's emission peaks were 0.15 to 0.9 eV too low.", "With the Fermi level less than 1.02 eV below the conduction-band bottom its energy is below zero, so it would form until it had pushed the Fermi level back.", "The charge 0 is stable by only 0.03 eV, which is within this method's error, so it may not be stable at all. This Li has no valence electron left to give once the defect's charge is −1, so at +1 the further holes are on the host's atoms. Only the nearest neighbours are listed, so longer bonds may be left out. HSE06 often makes so wide a gap too narrow, by a few tenths of an eV or, in the widest, by over 2 eV, so levels may lie further from one edge or both than is given, and one just inside the true gap may be missed. The edges' error also passes into the formation energies of charged states, and of those with a shallow or localised carrier."]}, "run_times": {"this_property": ["Our DFT code, r²SCAN single point (24 atoms, 25 k-points): 18 s on 4 vCPUs (AMD EPYC).", "Our DFT code, HSE06 single point (24 atoms, 25 k-points): 1.7 min on 32 vCPUs (AMD EPYC).", "Our DFT code, r²SCAN single point with band energies (24 atoms, 32 k-points, bands at 4 k-points): 32 s on 4 vCPUs (AMD EPYC).", "Our DFT code, r²SCAN DFPT Γ-point phonons, permittivity and Born charges with their ground state (24 atoms, 32 k-points, further k-points of its own for the field's response): 3.4 min on 16 vCPUs (AMD EPYC).", "pydefect, finite-size charge corrections, 16 runs: 2 to 6 s each on 4 vCPUs (AMD EPYC), summing to 51 s.", "Its runs, timed or not, include those on the perfect crystal, and any on an element, but not those behind its hull of competing phases."]}}